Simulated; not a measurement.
{"material": "amorphous Ge₄₂Se₅₈", "nominal_atomic_percent": {"Ge": 42.0, "Se": 58.0}, "how_its_cells_were_made": "A learned potential (a NEP) cooled 6 melts of about 100 atoms (starting temperature 1200 K) at 0.7 K/ps, under 0.3 GPa, and another, PET-MAD, annealed them. VASP, in r²SCAN+rVV10 without spin, then relaxed each glass's atoms and volume at 0 K. The melts were cooled under a load, which was chosen to bring six trial glasses near their measured densities. So fast a quench leaves more disorder than a real glass has, and the composition may really crystallise or unmix.", "cell": "Number 5 of 6. One cell's values scatter about the glass's.", "atoms_in_the_cell": {"Ge": 42, "Se": 58}, "structure": {"method": "A learned potential's quench, last relaxed in r²SCAN+rVV10 by our DFT code.", "cubic_cell_side_angstrom": 14.067, "positions_angstrom": {"Ge": [[11.36, 5.8, 5.81], [2.59, 11.45, 13.4], [7.24, 8.84, 4.71], [10.42, 1.34, 10.96], [6.05, 1.2, 8.32], [6.9, 4.78, 4.24], [3.69, 12.84, 9.82], [7.12, 6.77, 9.52], [0.11, 1.97, 1.31], [8.89, 3.52, 7.24], [3.84, 3.3, 5.43], [6.19, 11.87, 6.86], [0.4, 7.22, 4.4], [13.87, 4.52, 8.68], [12.68, 11.98, 5.11], [10.97, 9.2, 6.43], [12.28, 1.71, 7.24], [1.48, 0.48, 6.09], [10.07, 2.65, 3.83], [9.4, 10.66, 2.8], [6.19, 12.49, 4.41], [1.08, 4.78, 11.79], [6.97, 13.98, 12.74], [0.7, 10.91, 10.8], [7.53, 6.35, 13.1], [4.47, 6.21, 11.87], [9.64, 9.19, 0.6], [12.66, 4.88, 2.16], [10.19, 12.22, 12.86], [0.76, 10.92, 2.43], [1.32, 9.55, 4.52], [3.5, 13.35, 2.04], [11.21, 9.08, 11.76], [2.34, 7.75, 10.86], [8.5, 0.38, 1.59], [12.41, 9.17, 8.8], [6.99, 9.51, 7.11], [0.05, 0.74, 10.2], [6.81, 3.57, 11.62], [3.79, 6.89, 4.97], [12.64, 2.65, 13.54], [2.02, 1.5, 13.86]], "Se": [[3.93, 12.06, 7.4], [9.27, 1.66, 5.81], [11.89, 10.98, 10.49], [11.07, 4.25, 0.53], [1.11, 13.28, 2.29], [1.92, 5.26, 9.59], [1.01, 6.91, 12.8], [10.66, 11.66, 6.24], [6.74, 10.52, 3.01], [8.98, 9.88, 12.38], [12.98, 3.87, 11.39], [5.57, 1.77, 6.08], [9.07, 9.02, 8.06], [3.87, 5.33, 6.74], [4.06, 1.34, 1.02], [7.51, 13.38, 8.07], [9.46, 8.42, 4.08], [4.33, 1.3, 9.84], [7.98, 1.87, 13.93], [5.42, 4.9, 9.95], [8.88, 5.01, 11.74], [11.85, 0.11, 9.13], [1.74, 13.54, 12.51], [0.82, 9.02, 9.16], [11.81, 0.54, 12.86], [6.35, 7.94, 11.74], [8.33, 7.22, 1.05], [3.42, 9.12, 5.65], [5.76, 4.9, 13.72], [12.64, 7.16, 2.84], [3.27, 10.16, 11.54], [7.58, 5.33, 6.43], [5.41, 8.25, 8.28], [4.45, 11.6, 0.76], [3.83, 12.84, 4.3], [11.47, 7.36, 10.22], [8.72, 4.32, 2.74], [1.18, 12.81, 9.09], [0.69, 2.18, 8.08], [8.89, 13.37, 11.1], [13.73, 6.26, 6.56], [2.25, 6.12, 3.36], [10.65, 0.74, 2.56], [0.4, 10.89, 6.24], [1.82, 2.45, 4.61], [10.89, 4.53, 7.98], [12.46, 11.08, 2.9], [0.96, 9.99, 0.29], [0.74, 4.35, 1.39], [12.21, 3.67, 4.3], [4.98, 3.68, 3.37], [13.15, 0.28, 5.14], [8.19, 12.39, 0.46], [11.87, 8.55, 13.96], [2.78, 3.16, 12.28], [7.95, 2.5, 9.17], [5.92, 7.0, 3.65], [6.79, 0.44, 3.23]]}}, "density": {"method": "The volume that VASP's r²SCAN+rVV10 gave after the learned potential's quench.", "known_error": "It was about 4% under the measured density in 32 chalcogenide glasses and films.", "g_per_cm3": 4.55}, "thermal_conductivity": {"method": "Calculated by the harmonic theory of Allen and Feldman, in r²SCAN+rVV10 without spin, by our plane-wave PAW DFT code. That relaxed the cell's atoms again at its volume, to 0.003 eV/Å, and found its force constants by perturbation theory, at 300 eV and Γ. They were interpolated to 4×4×4 wavevectors, with the long-ranged forces of the Born charges. A mode's diffusivity sums its couplings to the others by the heat flux, and we gave that sum's delta function a Gaussian's standard deviation of 0.4 meV, which is four spacings of the lower half of the modes. The modes have Bose–Einstein statistics, and the structure is frozen at every temperature. Anharmonicity, the long free paths of sound waves, any electrons' heat and a film's interfaces are left out.", "known_error": "It usually reads low, and it failed its check on changes. For about 35 chalcogenide glasses and films at room temperature, it gave a median of about 0.75 of the measured value, and 0.6 to 1.15 for eight in ten. Most bulk selenides read about 0.7, as did Ge₂Sb₂Te₅, the best-measured film, while one laboratory's films and two Te-rich glasses mostly read high. It followed the changes among bulk Ge–Ga–Se glasses, but among like tellurides it did worse than assuming none. Other temperatures are unchecked, and many such glasses soften or crystallise below 600 K.", "at_300_k_w_per_m_k": 0.183, "along_x_y_and_z_at_300_k_w_per_m_k": [0.18, 0.189, 0.18], "by_temperature_w_per_m_k": {"100 K": 0.162, "150 K": 0.174, "200 K": 0.179, "250 K": 0.182, "300 K": 0.183, "400 K": 0.185, "500 K": 0.185, "600 K": 0.186}}, "dielectric_response": {"method": "Perturbation theory in r²SCAN+rVV10 by our DFT code, on one shifted k-point, with the ions' part from the harmonic modes at Γ. One soft mode can dominate that part in a cell.", "known_error": "These weren't checked against measurements, and defect levels in a quenched cell's gap can inflate them. In 99 chalcogenide cells the electronic constant was a median 6% above that of a method in VASP, and the static one 9%. In this cell, the program warned that the k-points may be too few for this response.", "electronic_dielectric_constant": 9.31, "static_dielectric_constant": 16.6, "mean_born_charges_e": {"Ge": 2.35, "Se": -1.7}}, "run_times": ["r²SCAN+rVV10 relaxation, perturbation theory with a field and Allen–Feldman sums in our DFT code (100 atoms): 1,155 s on 16 vCPUs (AMD EPYC)."]}